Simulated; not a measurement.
{"formula": "Cs2LiV3F12", "space_group": "R-3", "property": "relaxed structure and formation energy", "method": {"name": "r²SCAN+U (U = 1 eV on V)", "program": "dft", "known_error": "On oxides and halides with a U in our tests, it missed measured formation enthalpies by 0.03 eV per atom and volumes by 1% on average. Its competing phases and elements may have used any of our builds. Put on one zero, their energies agreed within 0.13 meV per atom in nine of ten, but about one magnetic run in fifty ended in another state."}, "notes": ["A learned potential took the relaxation's first steps, and DFT finished it. No distortion of lower symmetry was looked for, except any that an order of spins or orbitals brings, so the crystal may be unstable against one.", "The hull is built from a list of measured and predicted phases of these elements, in the same method. Most of those were relaxed by a learned potential and then loosely by DFT, which in a few left the potential's cell as it was.", "The energies of the metals with a U, and of O₂, F₂ and Cl₂, each have a shift that is fitted to measured formation enthalpies.", "In our tests on fluorides of Cr and Co, the method favoured the metal's higher valence by about 0.2 eV per metal atom, which bears on the energy above the hull.", "A label such as F1 counts that element's sites, in the structure's order.", "The formation energy is relative to bcc Cs, bcc Li, V's fitted energy and F₂'s fitted energy.", "Our list of phases has no other structure of this formula, so none was compared.", "In our tests on five chlorides and bromides, the gap in r²SCAN with a U was up to 1.5 eV too narrow. We have tested no fluoride, whose gap may be several eV too narrow.", "r²SCAN+U can choose the wrong magnetic order, or give one to a crystal that really has none.", "With a U, an order of the d orbitals can distort a crystal far more than it really does."], "caution": "Some of these results are doubtful; see the notes after them.", "values": {"formation_energy_eV_per_atom": -3.231, "energy_above_hull_meV_per_atom": 0, "band_gap_eV": 1.71, "gap_is_direct": false, "least_direct_gap_eV": 1.74, "density_g_per_cm3": 3.9, "volume_Å3_per_atom": 15.45, "magnetic_order": "ferromagnetic", "kind_of_order_is_decided_in_this_method": false, "net_moment_μB_per_formula_unit": 6.0, "dimensions_of_bonding": 3, "is_polar": false, "nearest_neighbours_Å": {"V–F": 1.88, "Li–F": 2.04, "Cs–F": 3.12}, "neighbours": {"Cs": "18 F at 3.12 to 3.79 Å", "Li": "6 F at 2.04 Å [LiF₆ octahedron]", "V": "6 F (2 at 1.88, 2 at 1.94 and 2 at 2.01 Å) [VF₆ octahedron, angles 87 to 93°]", "F1": "1 V at 1.88 Å, 1 Li at 2.04 Å and 3 Cs (1 at 3.12, 1 at 3.70 and 1 at 3.79 Å)", "F2": "2 V at 1.94 and 2.01 Å (138° apart) and 2 Cs at 3.24 and 3.62 Å"}, "shortest_distances_of_other_pairs_Å": {"Li–V": 3.64, "V–V": 3.69}, "lowest_mixture_of_other_formulas": [{"formula": "CsVF4", "space_group": "Pmmn", "share_of_atoms": 0.667, "formation_energy_eV_per_atom": -3.224, "structure_is_from": "the Materials Project"}, {"formula": "LiVF4", "space_group": "P2_1/c", "share_of_atoms": 0.333, "formation_energy_eV_per_atom": -3.208, "structure_is_from": "the Materials Project"}], "energy_above_that_mixture_meV_per_atom": -13}, "structure": {"cell": {"a": 7.374, "c": 17.724}, "sites": [["Cs", "6c", 0, 0, 0.3696], ["Li", "3a", 0, 0, 0], ["V", "9d", 0.5, 0, 0.5], ["F", "18f", 0.0683, 0.5283, 0.603], ["F", "18f", 0.074, 0.5419, 0.8547]], "relaxed_in": "r²SCAN+U (U = 1 eV on V)", "before_relaxation": {"source": "a calculated one from the Materials Project", "space_group": "R-3m", "cell": {"a": 7.551, "c": 18.106}, "sites": [["Cs", "6c", 0, 0, 0.3635], ["Li", "3a", 0, 0, 0], ["V", "9d", 0.5, 0, 0.5], ["F", "18h", 0.1285, 0.8715, 0.1881], ["F", "18h", 0.1328, 0.8672, 0.9361]]}}, "notes_on_the_results": {"notes": ["The crystal's structure is within 0.1 Å of space group R-3m.", "The crystal's relaxation began in space group R-3m with 18 atoms in the primitive cell, and didn't keep that symmetry.", "Through its 6 F, Li shares corners with 6 V. Through its 6 F, V shares corners with 2 Li and 4 V (V–F–V 138°). That count leaves out Cs.", "The magnetic order is undecided, since the lowest states are too close to rank with confidence.", "Occupations of the d shells' natural orbitals, out of 1 for each spin, with U = 1 eV on V: V, majority 0.99 × 2, 0.24, 0.16, 0.14 and minority 0.20, 0.15, 0.10, 0.08, 0.06.", "The electrons with a U may settle in several states, and this is the lowest that a search found in this cell. The orbitals with a U have less symmetry than the starting structure, and the atoms were free to follow.", "The band gap is indirect, from Γ to the zone-boundary point k = (0, 0, 1.5). Both edges of the gap belong to the majority spin. The least direct gap within one spin lies at Γ. Here k is in the reciprocal axes of the conventional cell."]}, "run_times": {"relaxation_and_ground_state": ["r²SCAN+U single point, 11 runs (18 atoms): from 11 s (3×3×3 k-mesh, light settings) to 47 s (4×4×4 k-mesh, spin-polarised, light settings) on 4 vCPUs (Intel Xeon), summing to 5.0 min.", "r²SCAN+U single point, 6 runs (16 k-points, spin-polarised, light settings): from 9 s to 55 s (both of those: 36 atoms) on 16 vCPUs, summing to 2.5 min.", "r²SCAN+U search for the lowest filling of the orbitals, 3 runs (18 atoms, 2×2×2 k-mesh, spin-polarised, light settings): 21 s to 3.9 min each on 4 vCPUs (Intel Xeon), summing to 8.0 min.", "r²SCAN+U relaxation, 8 runs (spin-polarised): from 7 s (18 atoms, 50 k-points, 2 steps) to 5.3 min (72 atoms, 64 k-points, 5 steps) on 16 vCPUs, summing to 8.3 min.", "r²SCAN+U single point with band energies, 2 runs (18 atoms, 256 k-points, spin-polarised): 15 s (bands at 6 k-points) and 34 s (bands at 40 k-points) on 16 vCPUs.", "Together these used 4.0 vCPU-hours."]}}